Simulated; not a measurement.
{"formula": "Ba4Mg(CN2)4F2", "space_group": "P2_1/c", "property": "barrier to an ion's migration", "of": {"ion": "Mg", "charge": 2, "mechanism": "vacancy", "path": "the easiest"}, "method": {"name": "a search for hops in the learned potential PET-MAD, which gave no path to be calculated in r²SCAN", "program": "UPET 0.3.1 and ASE 3.30", "known_error": "For doubly charged ions in crystals without moments we have compared only four barriers with measurements, which plain r²SCAN missed by 0.1 to 0.3 eV, three of them too low."}, "notes": ["The search ran in the learned potential PET-MAD, in a supercell of 76 atoms that repeats every 9.7 Å, with the crystal's lattice held. The potential has no notion of charge.", "Every barrier, place, length and energy here, but the perfect crystal's, comes from structures that the learned potential relaxed and DFT didn't.", "Within one search, any second potential only recalculates the energies, with no atom moved, and its figures aren't given here.", "The remaining notes are on the crystal's structure and ground state.", "The gap in r²SCAN is typically 20 to 30% too narrow, by our tests."], "values": {"barrier_eV": null}, "structure": {"cell": {"a": 8.393, "b": 8.571, "c": 8.431, "beta": 109.19}, "sites": [["Ba", "4e", 0.2571, 0.1731, 0.7578], ["Ba", "4e", 0.2884, 0.6673, 0.9124], ["Mg", "2a", 0, 0, 0], ["C", "4e", 0.0068, 0.6439, 0.1446], ["C", "4e", 0.4242, 0.0552, 0.1597], ["N", "4e", 0.0014, 0.0427, 0.2555], ["N", "4e", 0.0136, 0.7481, 0.0473], ["N", "4e", 0.2821, 0.0024, 0.0897], ["N", "4e", 0.4362, 0.6122, 0.2674], ["F", "4e", 0.3707, 0.1298, 0.4981]], "relaxed_in": "r²SCAN", "starting_structure": "a calculated one from the Materials Project"}, "ground_state": {"method": "r²SCAN", "program": "dft", "energy_above_hull_meV_per_atom": 0, "magnetic_order": "none"}, "notes_on_the_results": {"notes": ["No barrier is given, since the search in the learned potential found no path through the crystal among the hops of up to 7.2 Å that it screened. It dropped 1 of those, for lying over about 5 eV halfway or for sliding to another resting place. Longer hops weren't tried."]}, "run_times": {"this_property": ["The learned potential PET-MAD, relaxations and nudged elastic bands for a vacancy's hops, then single points of the smaller cell in PET-OMat (75 atoms, minima and saddles relaxed again with 303 atoms): 1.8 min on 16 vCPUs (AMD EPYC)."]}}